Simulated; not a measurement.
{"material": "monolayer MoTe₂ on Ta₂Se", "family": "contacts to monolayer semiconductors", "design": {"channel": "MoTe2", "contact": "Ta2Se", "face": null}, "system": "monolayer MoTe₂ on Ta₂Se", "channel": "MoTe₂", "contact": "Ta₂Se", "contact_structure": "tetragonal", "contact_face": "(001)", "method": "One unstrained sheet on a slab of the contact, relaxed in r²SCAN+rVV10 by our DFT code, with 0.1 eV of Gaussian smearing, from a structure that the learned potential PET-MAD had chosen and relaxed. The free sheet's HSE06 band edges, with spin–orbit shifts from r²SCAN in VASP, are placed by the electrostatic potential at the sheet's innermost atoms. The values are the cells' weighted mean.", "check_against_measurements": {"summary": "Against published spectra of 18 monolayers on clean conductors (such as those of Bruix et al.), hole barriers were 0.20 eV off (root mean square, and 0.64 at worst), and the change from one channel to another 0.13 eV off, while three monolayer transistors' electron barriers (Xing et al. and Liu et al.) were 0.16 to 0.63 eV under the calculated ones. The change from one contact to another is much less sure: in those spectra it was 0.23 eV off, no better than predicting no change (0.20), and in devices, mostly of thicker flakes that were calculated as one sheet, it was 0.34 eV off against 0.42, a gain that rests on one laboratory's series, with only 5 of 14 large calculated changes measured at half their size or more. One more measured contact gave no result, as its relaxation didn't settle. A later comparison, with one spectrum each of MoSSe, WSSe, PtTe₂, phosphorene, arsenene and PbI₂ (such as that of Sakano et al.), was worse: their hole barriers were 0.38 eV off (0.73 for phosphorene), and a change of channel 0.41 eV, against 0.73 for predicting none. Beyond those, only the dichalcogenides of Mo and W, PtSe₂, InSe and GaSe were compared. The other properties, the metallic compounds and most of the other contacts weren't.", "properties": {"electron barrier": {"bar": "missed, with an error of 0.23 eV in a change of contact in spectra, against 0.20 for predicting no change, though it met the bar in devices and, over all the spectra, for a change of channel", "least_change_taken_as_resolved": "0.45 eV"}, "hole barrier": {"bar": "missed, with an error of 0.23 eV in a change of contact in spectra, against 0.20 for predicting no change, though it met the bar in devices and, over all the spectra, for a change of channel", "least_change_taken_as_resolved": "0.45 eV"}}, "failed": {"a barrier's change between two contacts, against spectra": "an error in a change of 0.23 eV, against a bar of 0.40 and 0.20 for predicting no change, though it beat that against devices"}}, "limits": "This is an ideal, clean and static contact to an undoped sheet, unlike a metal that is evaporated straight onto one. The free sheet's edges are moved rigidly, which leaves out the contact's screening of the gap and the mixing of their states. Barriers read from transistors can be far lower. Only pure Fe, Co and Ni have spin, and no charge density wave is looked for, though a contact's free top layer can relax into one. The sheet can shift one thin slab's work function by up to about 0.3 eV.", "definitions": "The electron barrier is the sheet's conduction edge less the Fermi level, and the hole barrier the Fermi level less its valence edge. The spacing is between the two facing planes of atoms. The work of separation parts the two without letting either relax.", "free_sheet": {"structure": "2H", "lattice_A": [3.539, 3.539], "ionisation_energy_eV": 5.079, "electron_affinity_eV": 3.703}, "values": {"electron_barrier_eV": 0.306, "hole_barrier_eV": 1.07, "work_function_of_slab_underside_eV": 3.785, "vacuum_level_change_on_adding_sheet_eV": 0.226, "rigid_work_of_separation_J_per_m2": 0.356, "spacing_between_outer_planes_A": 3.496}, "cells": [{"contact_thickness": "1 layer", "contact_strains": [0.0318, -0.0071], "area_A2": 162.68, "weight": 0.64, "values": {"electron_barrier_eV": 0.309, "hole_barrier_eV": 1.067, "work_function_of_slab_underside_eV": 3.82, "vacuum_level_change_on_adding_sheet_eV": 0.195, "rigid_work_of_separation_J_per_m2": 0.347, "spacing_between_outer_planes_A": 3.506}, "largest_force_eV_per_A": 0.009, "structure_from_learned_potential": {"cell_A": [[-5.308, -9.194, 0.0], [12.386, -9.194, 0.0], [0.0, 0.0, 28.267]], "symbols": ["Mo", "Te", "Te", "Mo", "Te", "Te", "Mo", "Te", "Te", "Mo", "Te", "Te", "Mo", "Te", "Te", "Mo", "Te", "Te", "Mo", "Te", "Te", "Mo", "Te", "Te", "Mo", "Te", "Te", "Mo", "Te", "Te", "Mo", "Te", "Te", "Mo", "Te", "Te", "Mo", "Te", "Te", "Mo", "Te", "Te", "Mo", "Te", "Te", "Se", "Se", "Se", "Se", "Se", "Se", "Se", "Se", "Se", "Se", "Se", "Se", "Se", "Se", "Ta", "Ta", "Ta", "Ta", "Ta", "Ta", "Ta", "Ta", "Ta", "Ta", "Ta", "Ta", "Ta", "Ta", "Ta", "Ta", "Ta", "Ta", "Ta", "Ta", "Ta", "Ta", "Ta", "Ta", "Ta", "Ta", "Ta", "Ta", "Ta", "Ta", "Ta", "Ta", "Ta", "Ta", "Ta", "Ta", "Ta", "Ta", "Ta", "Ta", "Ta", "Ta", "Ta", "Ta", "Ta", "Ta", "Ta", "Ta", "Ta", "Ta", "Ta", "Ta", "Ta", "Ta", "Ta", "Ta", "Se", "Se", "Se", "Se", "Se", "Se", "Se", "Se", "Se", "Se", "Se", "Se", "Se", "Se"], "positions_A": [[3.606, -18.841, 19.432], [3.62, -16.809, 21.241], [3.595, -16.784, 17.656], [1.836, -15.776, 19.473], [1.845, -13.733, 21.262], [1.846, -13.737, 17.674], [0.068, -12.72, 19.465], [0.052, -10.677, 21.252], [0.073, -10.687, 17.654], [8.915, -21.918, 19.437], [8.902, -19.873, 21.219], [8.918, -19.881, 17.62], [7.142, -18.847, 19.416], [7.149, -16.812, 21.218], [7.138, -16.797, 17.628], [5.378, -15.774, 19.439], [5.398, -13.738, 21.236], [5.377, -13.728, 17.641], [3.615, -12.712, 19.462], [3.609, -10.676, 21.26], [3.605, -10.67, 17.667], [1.831, -9.661, 19.469], [1.819, -7.616, 21.26], [1.839, -7.622, 17.679], [10.677, -18.855, 19.438], [10.669, -16.811, 21.229], [10.684, -16.814, 17.642], [8.911, -15.781, 19.425], [8.927, -13.739, 21.212], [8.919, -13.738, 17.616], [7.154, -12.71, 19.43], [7.16, -10.678, 21.233], [7.136, -10.658, 17.634], [5.375, -9.65, 19.464], [5.376, -7.614, 21.267], [5.37, -7.601, 17.686], [3.6, -6.591, 19.478], [3.597, -4.542, 21.254], [3.621, -4.563, 17.663], [12.445, -15.788, 19.448], [12.447, -13.738, 21.223], [12.466, -13.756, 17.628], [10.689, -12.716, 19.416], [10.689, -10.678, 21.208], [10.677, -10.668, 17.609], [-1.89, -9.845, 14.119], [-1.253, -6.562, 14.107], [-0.631, -3.28, 14.115], [0.002, 0.002, 14.118], [1.524, -10.502, 14.116], [2.158, -7.217, 14.086], [2.776, -3.935, 14.107], [4.293, -14.448, 14.108], [4.934, -11.162, 14.115], [5.567, -7.88, 14.083], [6.186, -4.594, 14.102], [7.713, -15.103, 14.12], [8.346, -11.82, 14.118], [8.976, -8.54, 14.1], [1.39, -1.964, 12.909], [-3.285, -7.879, 12.908], [-2.652, -4.596, 12.908], [10.366, -10.506, 12.906], [-0.507, -11.815, 12.909], [0.127, -8.537, 12.898], [0.759, -5.249, 12.9], [7.584, -6.565, 12.898], [2.906, -12.476, 12.906], [3.54, -9.196, 12.901], [4.171, -5.905, 12.896], [5.69, -16.416, 12.908], [6.322, -13.135, 12.91], [6.953, -9.854, 12.902], [-1.895, -9.85, 11.31], [-1.262, -6.566, 11.304], [-0.631, -3.283, 11.307], [0.001, -0.0, 11.31], [1.518, -10.508, 11.307], [2.151, -7.223, 11.296], [2.781, -3.938, 11.304], [4.297, -14.449, 11.306], [4.931, -11.166, 11.308], [5.562, -7.882, 11.296], [6.192, -4.596, 11.302], [7.71, -15.105, 11.31], [8.343, -11.822, 11.309], [8.974, -8.539, 11.302], [1.39, -1.97, 9.786], [-3.286, -7.881, 9.786], [-2.654, -4.597, 9.786], [10.364, -10.508, 9.786], [-0.505, -11.821, 9.786], [0.126, -8.537, 9.786], [0.758, -5.254, 9.786], [7.583, -6.567, 9.786], [2.907, -12.478, 9.786], [3.539, -9.194, 9.786], [4.171, -5.91, 9.786], [5.687, -16.418, 9.786], [6.319, -13.134, 9.786], [6.951, -9.851, 9.786], [-1.896, -9.851, 8.19], [-1.264, -6.567, 8.19], [-0.632, -3.284, 8.19], [0.0, 0.0, 8.19], [1.517, -10.508, 8.19], [2.149, -7.224, 8.19], [2.78, -3.94, 8.19], [4.297, -14.448, 8.19], [4.929, -11.164, 8.19], [5.561, -7.881, 8.19], [6.193, -4.597, 8.19], [7.71, -15.104, 8.19], [8.341, -11.821, 8.19], [8.973, -8.537, 8.19], [1.39, -1.97, 7.0], [-3.286, -7.881, 7.0], [-2.654, -4.597, 7.0], [10.364, -10.508, 7.0], [-0.505, -11.821, 7.0], [0.126, -8.537, 7.0], [0.758, -5.254, 7.0], [7.583, -6.567, 7.0], [2.907, -12.478, 7.0], [3.539, -9.194, 7.0], [4.171, -5.91, 7.0], [5.687, -16.418, 7.0], [6.319, -13.134, 7.0], [6.951, -9.851, 7.0]]}, "structure_after_dft": {"cell_A": [[-5.308, -9.194, 0.0], [12.386, -9.194, 0.0], [0.0, 0.0, 28.267]], "symbols": ["Mo", "Te", "Te", "Mo", "Te", "Te", "Mo", "Te", "Te", "Mo", "Te", "Te", "Mo", "Te", "Te", "Mo", "Te", "Te", "Mo", "Te", "Te", "Mo", "Te", "Te", "Mo", "Te", "Te", "Mo", "Te", "Te", "Mo", "Te", "Te", "Mo", "Te", "Te", "Mo", "Te", "Te", "Mo", "Te", "Te", "Mo", "Te", "Te", "Se", "Se", "Se", "Se", "Se", "Se", "Se", "Se", "Se", "Se", "Se", "Se", "Se", "Se", "Ta", "Ta", "Ta", "Ta", "Ta", "Ta", "Ta", "Ta", "Ta", "Ta", "Ta", "Ta", "Ta", "Ta", "Ta", "Ta", "Ta", "Ta", "Ta", "Ta", "Ta", "Ta", "Ta", "Ta", "Ta", "Ta", "Ta", "Ta", "Ta", "Ta", "Ta", "Ta", "Ta", "Ta", "Ta", "Ta", "Ta", "Ta", "Ta", "Ta", "Ta", "Ta", "Ta", "Ta", "Ta", "Ta", "Ta", "Ta", "Ta", "Ta", "Ta", "Ta", "Ta", "Ta", "Ta", "Ta", "Se", "Se", "Se", "Se", "Se", "Se", "Se", "Se", "Se", "Se", "Se", "Se", "Se", "Se"], "positions_A": [[3.606, -18.839, 19.411], [3.622, -16.805, 21.223], [3.596, -16.778, 17.64], [1.839, -15.774, 19.455], [1.848, -13.733, 21.246], [1.848, -13.734, 17.661], [0.07, -12.723, 19.451], [0.049, -10.679, 21.242], [0.064, -10.688, 17.648], [8.914, -21.921, 19.423], [8.895, -19.874, 21.212], [8.912, -19.885, 17.616], [7.14, -18.849, 19.402], [7.148, -16.808, 21.204], [7.138, -16.798, 17.615], [5.381, -15.772, 19.421], [5.4, -13.734, 21.22], [5.381, -13.721, 17.631], [3.618, -12.71, 19.445], [3.609, -10.674, 21.245], [3.596, -10.666, 17.651], [1.827, -9.664, 19.456], [1.818, -7.615, 21.246], [1.836, -7.627, 17.669], [10.672, -18.861, 19.43], [10.665, -16.81, 21.218], [10.682, -16.825, 17.633], [8.912, -15.782, 19.409], [8.926, -13.737, 21.199], [8.921, -13.739, 17.606], [7.158, -12.707, 19.412], [7.16, -10.673, 21.217], [7.132, -10.654, 17.622], [5.373, -9.651, 19.445], [5.378, -7.612, 21.249], [5.369, -7.598, 17.673], [3.599, -6.593, 19.463], [3.596, -4.541, 21.241], [3.622, -4.565, 17.654], [12.443, -15.792, 19.434], [12.443, -13.738, 21.212], [12.466, -13.763, 17.62], [10.69, -12.717, 19.399], [10.684, -10.676, 21.196], [10.676, -10.669, 17.599], [-1.887, -9.842, 14.143], [-1.256, -6.56, 14.13], [-0.634, -3.279, 14.129], [0.002, 0.002, 14.138], [1.527, -10.504, 14.139], [2.158, -7.218, 14.111], [2.774, -3.932, 14.123], [4.284, -14.456, 14.136], [4.934, -11.172, 14.136], [5.564, -7.884, 14.107], [6.18, -4.597, 14.125], [7.706, -15.108, 14.142], [8.342, -11.827, 14.134], [8.972, -8.544, 14.12], [1.39, -1.961, 12.921], [-3.284, -7.877, 12.929], [-2.654, -4.599, 12.923], [10.364, -10.509, 12.918], [-0.505, -11.812, 12.922], [0.13, -8.535, 12.922], [0.758, -5.247, 12.914], [7.582, -6.567, 12.915], [2.907, -12.48, 12.926], [3.542, -9.2, 12.915], [4.17, -5.905, 12.91], [5.687, -16.418, 12.925], [6.32, -13.142, 12.928], [6.952, -9.861, 12.914], [-1.895, -9.848, 11.317], [-1.264, -6.566, 11.313], [-0.633, -3.282, 11.313], [0.001, 0.001, 11.316], [1.517, -10.508, 11.315], [2.149, -7.223, 11.306], [2.779, -3.935, 11.31], [4.297, -14.449, 11.315], [4.929, -11.168, 11.314], [5.562, -7.882, 11.304], [6.192, -4.594, 11.311], [7.709, -15.106, 11.317], [8.341, -11.824, 11.314], [8.975, -8.539, 11.31], [1.39, -1.97, 9.806], [-3.286, -7.881, 9.806], [-2.654, -4.597, 9.806], [10.364, -10.508, 9.806], [-0.505, -11.821, 9.806], [0.126, -8.537, 9.806], [0.758, -5.254, 9.806], [7.583, -6.567, 9.806], [2.907, -12.478, 9.806], [3.539, -9.194, 9.806], [4.171, -5.91, 9.806], [5.687, -16.418, 9.806], [6.319, -13.134, 9.806], [6.951, -9.851, 9.806], [-1.896, -9.851, 8.201], [-1.264, -6.567, 8.201], [-0.632, -3.284, 8.201], [0.0, 0.0, 8.201], [1.517, -10.508, 8.201], [2.149, -7.224, 8.201], [2.78, -3.94, 8.201], [4.297, -14.448, 8.201], [4.929, -11.164, 8.201], [5.561, -7.881, 8.201], [6.193, -4.597, 8.201], [7.71, -15.104, 8.201], [8.341, -11.821, 8.201], [8.973, -8.537, 8.201], [1.39, -1.97, 6.99], [-3.286, -7.881, 6.99], [-2.654, -4.597, 6.99], [10.364, -10.508, 6.99], [-0.505, -11.821, 6.99], [0.126, -8.537, 6.99], [0.758, -5.254, 6.99], [7.583, -6.567, 6.99], [2.907, -12.478, 6.99], [3.539, -9.194, 6.99], [4.171, -5.91, 6.99], [5.687, -16.418, 6.99], [6.319, -13.134, 6.99], [6.951, -9.851, 6.99]]}}, {"contact_thickness": "1 layer", "contact_strains": [-0.0032, -0.0408], "area_A2": 162.68, "weight": 0.36, "values": {"electron_barrier_eV": 0.301, "hole_barrier_eV": 1.075, "work_function_of_slab_underside_eV": 3.723, "vacuum_level_change_on_adding_sheet_eV": 0.283, "rigid_work_of_separation_J_per_m2": 0.371, "spacing_between_outer_planes_A": 3.477}, "largest_force_eV_per_A": 0.019, "structure_from_learned_potential": {"cell_A": [[-10.616, 0.0, 0.0], [5.308, -15.323, 0.0], [0.0, 0.0, 28.571]], "symbols": ["Mo", "Te", "Te", "Mo", "Te", "Te", "Mo", "Te", "Te", "Mo", "Te", "Te", "Mo", "Te", "Te", "Mo", "Te", "Te", "Mo", "Te", "Te", "Mo", "Te", "Te", "Mo", "Te", "Te", "Mo", "Te", "Te", "Mo", "Te", "Te", "Mo", "Te", "Te", "Mo", "Te", "Te", "Mo", "Te", "Te", "Mo", "Te", "Te", "Se", "Se", "Se", "Se", "Se", "Se", "Se", "Se", "Se", "Se", "Se", "Se", "Se", "Se", "Se", "Ta", "Ta", "Ta", "Ta", "Ta", "Ta", "Ta", "Ta", "Ta", "Ta", "Ta", "Ta", "Ta", "Ta", "Ta", "Ta", "Ta", "Ta", "Ta", "Ta", "Ta", "Ta", "Ta", "Ta", "Ta", "Ta", "Ta", "Ta", "Ta", "Ta", "Ta", "Ta", "Ta", "Ta", "Ta", "Ta", "Ta", "Ta", "Ta", "Ta", "Ta", "Ta", "Ta", "Ta", "Ta", "Ta", "Ta", "Ta", "Ta", "Ta", "Ta", "Ta", "Ta", "Ta", "Ta", "Ta", "Ta", "Ta", "Ta", "Ta", "Se", "Se", "Se", "Se", "Se", "Se", "Se", "Se", "Se", "Se", "Se", "Se", "Se", "Se", "Se"], "positions_A": [[-7.333, -26.238, 19.764], [-7.33, -24.194, 21.549], [-7.333, -24.2, 17.952], [-9.101, -23.174, 19.757], [-9.094, -21.135, 21.552], [-9.099, -21.13, 17.956], [-10.865, -20.109, 19.767], [-10.863, -18.073, 21.566], [-10.865, -18.064, 17.975], [-12.634, -17.045, 19.779], [-12.635, -15.004, 21.571], [-12.638, -15.005, 17.983], [-3.798, -26.235, 19.764], [-3.798, -24.192, 21.552], [-3.794, -24.194, 17.956], [-5.564, -23.171, 19.755], [-5.562, -21.134, 21.551], [-5.558, -21.124, 17.956], [-7.33, -20.107, 19.76], [-7.329, -18.072, 21.561], [-7.327, -18.059, 17.968], [-9.098, -17.043, 19.772], [-9.102, -15.004, 21.568], [-9.098, -14.999, 17.98], [-10.871, -13.978, 19.773], [-10.872, -11.934, 21.559], [-10.873, -11.941, 17.963], [-0.258, -26.238, 19.77], [-0.252, -24.193, 21.556], [-0.256, -24.2, 17.966], [-2.025, -23.175, 19.762], [-2.019, -21.134, 21.558], [-2.018, -21.129, 17.974], [-3.791, -20.108, 19.767], [-3.789, -18.071, 21.567], [-3.785, -18.061, 17.981], [-5.561, -17.043, 19.775], [-5.562, -15.003, 21.571], [-5.562, -14.997, 17.988], [-7.334, -13.976, 19.778], [-7.337, -11.931, 21.563], [-7.334, -11.938, 17.975], [-3.792, -13.981, 19.78], [-3.791, -11.934, 21.563], [-3.796, -11.942, 17.979], [-6.375, -2.036, 14.38], [-3.184, -1.02, 14.392], [0.004, 0.002, 14.36], [-5.31, -5.102, 14.394], [-2.12, -4.086, 14.39], [1.059, -3.063, 14.363], [-4.244, -8.167, 14.396], [-1.059, -7.149, 14.394], [2.123, -6.125, 14.385], [-3.18, -11.231, 14.38], [0.003, -10.211, 14.396], [3.188, -9.19, 14.394], [-2.124, -14.294, 14.368], [1.064, -13.277, 14.394], [4.253, -12.256, 14.377], [-8.492, -1.019, 13.103], [-5.307, 0.004, 13.112], [3.182, -14.299, 13.113], [-7.43, -4.085, 13.11], [-4.247, -3.063, 13.116], [-1.068, -2.043, 13.108], [-6.368, -7.149, 13.116], [-3.187, -6.128, 13.117], [-0.004, -5.11, 13.11], [-5.307, -10.209, 13.113], [-2.123, -9.189, 13.114], [1.062, -8.171, 13.116], [-4.246, -13.275, 13.102], [-1.058, -12.252, 13.111], [2.123, -11.234, 13.116], [-6.369, -2.043, 11.462], [-3.185, -1.023, 11.466], [0.0, -0.002, 11.459], [-5.307, -5.108, 11.467], [-2.123, -4.089, 11.466], [1.06, -3.067, 11.46], [-4.244, -8.172, 11.468], [-1.061, -7.152, 11.467], [2.123, -6.131, 11.464], [-3.183, -11.236, 11.463], [0.001, -10.215, 11.468], [3.186, -9.195, 11.467], [-2.122, -14.3, 11.46], [1.063, -13.28, 11.467], [4.248, -12.259, 11.462], [-8.493, -1.022, 9.905], [-5.308, 0.0, 9.905], [3.185, -14.302, 9.905], [-7.432, -4.086, 9.905], [-4.246, -3.065, 9.905], [-1.062, -2.043, 9.905], [-6.37, -7.151, 9.905], [-3.185, -6.129, 9.905], [0.0, -5.108, 9.905], [-5.308, -10.216, 9.905], [-2.123, -9.194, 9.905], [1.062, -8.172, 9.905], [-4.246, -13.28, 9.905], [-1.062, -12.259, 9.905], [2.123, -11.237, 9.905], [-6.37, -2.043, 8.259], [-3.185, -1.022, 8.259], [0.0, 0.0, 8.259], [-5.308, -5.108, 8.259], [-2.123, -4.086, 8.259], [1.062, -3.065, 8.259], [-4.246, -8.172, 8.259], [-1.062, -7.151, 8.259], [2.123, -6.129, 8.259], [-3.185, -11.237, 8.259], [0.0, -10.216, 8.259], [3.185, -9.194, 8.259], [-2.123, -14.302, 8.259], [1.062, -13.28, 8.259], [4.246, -12.259, 8.259], [-8.493, -1.022, 7.0], [-5.308, 0.0, 7.0], [3.185, -14.302, 7.0], [-7.432, -4.086, 7.0], [-4.246, -3.065, 7.0], [-1.062, -2.043, 7.0], [-6.37, -7.151, 7.0], [-3.185, -6.129, 7.0], [0.0, -5.108, 7.0], [-5.308, -10.216, 7.0], [-2.123, -9.194, 7.0], [1.062, -8.172, 7.0], [-4.246, -13.28, 7.0], [-1.062, -12.259, 7.0], [2.123, -11.237, 7.0]]}, "structure_after_dft": {"cell_A": [[-10.616, 0.0, 0.0], [5.308, -15.323, 0.0], [0.0, 0.0, 28.571]], "symbols": ["Mo", "Te", "Te", "Mo", "Te", "Te", "Mo", "Te", "Te", "Mo", "Te", "Te", "Mo", "Te", "Te", "Mo", "Te", "Te", "Mo", "Te", "Te", "Mo", "Te", "Te", "Mo", "Te", "Te", "Mo", "Te", "Te", "Mo", "Te", "Te", "Mo", "Te", "Te", "Mo", "Te", "Te", "Mo", "Te", "Te", "Mo", "Te", "Te", "Se", "Se", "Se", "Se", "Se", "Se", "Se", "Se", "Se", "Se", "Se", "Se", "Se", "Se", "Se", "Ta", "Ta", "Ta", "Ta", "Ta", "Ta", "Ta", "Ta", "Ta", "Ta", "Ta", "Ta", "Ta", "Ta", "Ta", "Ta", "Ta", "Ta", "Ta", "Ta", "Ta", "Ta", "Ta", "Ta", "Ta", "Ta", "Ta", "Ta", "Ta", "Ta", "Ta", "Ta", "Ta", "Ta", "Ta", "Ta", "Ta", "Ta", "Ta", "Ta", "Ta", "Ta", "Ta", "Ta", "Ta", "Ta", "Ta", "Ta", "Ta", "Ta", "Ta", "Ta", "Ta", "Ta", "Ta", "Ta", "Ta", "Ta", "Ta", "Ta", "Se", "Se", "Se", "Se", "Se", "Se", "Se", "Se", "Se", "Se", "Se", "Se", "Se", "Se", "Se"], "positions_A": [[-7.343, -26.24, 19.676], [-7.333, -24.189, 21.456], [-7.338, -24.206, 17.859], [-9.1, -23.177, 19.66], [-9.083, -21.145, 21.47], [-9.085, -21.126, 17.874], [-10.85, -20.114, 19.69], [-10.849, -18.085, 21.506], [-10.85, -18.063, 17.916], [-12.619, -17.051, 19.725], [-12.634, -15.002, 21.516], [-12.639, -15.017, 17.935], [-3.814, -26.23, 19.679], [-3.804, -24.181, 21.46], [-3.801, -24.192, 17.866], [-5.569, -23.166, 19.656], [-5.557, -21.137, 21.467], [-5.548, -21.108, 17.872], [-7.32, -20.104, 19.678], [-7.322, -18.079, 21.499], [-7.317, -18.042, 17.907], [-9.089, -17.041, 19.713], [-9.105, -14.998, 21.511], [-9.106, -14.999, 17.919], [-10.873, -13.978, 19.711], [-10.884, -11.919, 21.484], [-10.887, -11.953, 17.888], [-0.267, -26.241, 19.686], [-0.256, -24.188, 21.463], [-0.26, -24.208, 17.874], [-2.026, -23.175, 19.666], [-2.012, -21.141, 21.473], [-2.004, -21.118, 17.888], [-3.781, -20.109, 19.687], [-3.782, -18.08, 21.505], [-3.773, -18.046, 17.928], [-5.554, -17.041, 19.719], [-5.569, -14.996, 21.515], [-5.569, -14.994, 17.938], [-7.343, -13.973, 19.716], [-7.351, -11.914, 21.488], [-7.355, -11.942, 17.904], [-3.794, -13.985, 19.722], [-3.801, -11.922, 21.488], [-3.811, -11.964, 17.905], [-6.383, -2.035, 14.42], [-3.184, -1.026, 14.432], [0.004, -0.006, 14.397], [-5.32, -5.104, 14.438], [-2.127, -4.093, 14.423], [1.054, -3.066, 14.4], [-4.246, -8.171, 14.428], [-1.061, -7.154, 14.421], [2.116, -6.13, 14.426], [-3.179, -11.232, 14.406], [0.008, -10.214, 14.431], [3.192, -9.197, 14.44], [-2.126, -14.293, 14.403], [1.07, -13.28, 14.436], [4.26, -12.265, 14.422], [-8.494, -1.021, 13.14], [-5.305, 0.003, 13.155], [3.185, -14.302, 13.156], [-7.435, -4.088, 13.154], [-4.251, -3.067, 13.159], [-1.07, -2.048, 13.146], [-6.373, -7.152, 13.165], [-3.19, -6.131, 13.152], [-0.003, -5.113, 13.146], [-5.308, -10.213, 13.156], [-2.119, -9.192, 13.145], [1.068, -8.174, 13.157], [-4.246, -13.277, 13.142], [-1.05, -12.253, 13.147], [2.13, -11.235, 13.165], [-6.37, -2.043, 11.51], [-3.188, -1.023, 11.513], [-0.002, -0.001, 11.504], [-5.311, -5.108, 11.514], [-2.128, -4.09, 11.51], [1.059, -3.067, 11.504], [-4.247, -8.171, 11.512], [-1.062, -7.152, 11.508], [2.123, -6.131, 11.51], [-3.182, -11.234, 11.506], [0.004, -10.214, 11.511], [3.187, -9.194, 11.514], [-2.12, -14.299, 11.506], [1.065, -13.279, 11.513], [4.247, -12.258, 11.51], [-8.493, -1.022, 9.942], [-5.308, 0.0, 9.942], [3.185, -14.302, 9.942], [-7.432, -4.086, 9.942], [-4.246, -3.065, 9.942], [-1.062, -2.043, 9.942], [-6.37, -7.151, 9.942], [-3.185, -6.129, 9.942], [0.0, -5.108, 9.942], [-5.308, -10.216, 9.942], [-2.123, -9.194, 9.942], [1.062, -8.172, 9.942], [-4.246, -13.28, 9.942], [-1.062, -12.259, 9.942], [2.123, -11.237, 9.942], [-6.37, -2.043, 8.302], [-3.185, -1.022, 8.302], [0.0, 0.0, 8.302], [-5.308, -5.108, 8.302], [-2.123, -4.086, 8.302], [1.062, -3.065, 8.302], [-4.246, -8.172, 8.302], [-1.062, -7.151, 8.302], [2.123, -6.129, 8.302], [-3.185, -11.237, 8.302], [0.0, -10.216, 8.302], [3.185, -9.194, 8.302], [-2.123, -14.302, 8.302], [1.062, -13.28, 8.302], [4.246, -12.259, 8.302], [-8.493, -1.022, 7.031], [-5.308, 0.0, 7.031], [3.185, -14.302, 7.031], [-7.432, -4.086, 7.031], [-4.246, -3.065, 7.031], [-1.062, -2.043, 7.031], [-6.37, -7.151, 7.031], [-3.185, -6.129, 7.031], [0.0, -5.108, 7.031], [-5.308, -10.216, 7.031], [-2.123, -9.194, 7.031], [1.062, -8.172, 7.031], [-4.246, -13.28, 7.031], [-1.062, -12.259, 7.031], [2.123, -11.237, 7.031]]}}], "run_times": ["starting structure from the learned potential PET-MAD, 2 runs (129 to 135 atoms): 40 to 41 s each on 16 vCPUs (AMD EPYC).", "r²SCAN+rVV10 relaxation in our DFT code, 2 runs (129 to 135 atoms): 749 to 1,039 s each on 60 vCPUs (AMD EPYC, Intel Xeon).", "r²SCAN+rVV10 single point in our DFT code, 2 runs (129 to 135 atoms): 246 to 257 s each on 60 vCPUs (AMD EPYC).", "r²SCAN+rVV10 single points on the whole and its two parts in our DFT code, 2 runs (129 to 135 atoms): 173 to 189 s each on 60 vCPUs (AMD EPYC)."]}